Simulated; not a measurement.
{"formula": "Mn2Os(CN)6", "space_group": "P-31m", "property": "relaxed structure and formation energy", "method": {"name": "r²SCAN", "program": "dft", "known_error": "On compounds other than oxides and halides in our tests, it missed measured formation enthalpies by 0.06 eV per atom and volumes by 1.6% on average. Its competing phases and elements may have used any of our builds. Put on one zero, their energies agreed within 0.13 meV per atom in nine of ten, but about one magnetic run in fifty ended in another state."}, "notes": ["A learned potential took the relaxation's first steps, and DFT finished it. No distortion of lower symmetry was looked for, except any that an order of spins or orbitals brings, so the crystal may be unstable against one.", "The values with spin–orbit coupling rest on a further run, with no atom moved and the spins started along c. All the others leave it out.", "The hull is built from a list of measured and predicted phases of these elements, in the same method. Most of those were relaxed by a learned potential and then loosely by DFT, which in a few left the potential's cell as it was.", "In our tests the cohesive energies of 22 transition metals missed by 0.4 eV per atom on average, and a compound carries its elements' errors in proportion.", "Our list of phases has no other structure of this formula, so none was compared.", "The relaxed crystal is itself among the listed phases, one from the Materials Project.", "Its gap is called direct or indirect in the zone of the magnetic cell, which is twice as large as the crystal's primitive cell and folds its bands.", "r²SCAN can choose the wrong magnetic order, or give one to a crystal that really has none."], "caution": "Some of these results are doubtful; see the notes after them.", "values": {"formation_energy_eV_per_atom": -0.038, "energy_above_hull_meV_per_atom": 130, "cohesive_energy_eV_per_atom": 5.97, "band_gap_eV": 2.93, "gap_is_direct": false, "least_direct_gap_eV": 2.99, "density_g_per_cm3": 3.56, "volume_Å3_per_atom": 14.18, "magnetic_order": "antiferromagnetic", "kind_of_order_is_decided_in_this_method": true, "net_moment_μB_per_formula_unit": 0.0, "formation_energy_with_spin_orbit_eV_per_atom": -0.034, "band_gap_with_spin_orbit_eV": 2.83, "dimensions_of_bonding": 3, "is_polar": false, "nearest_neighbours_Å": {"C–N": 1.18, "Os–C": 2.0, "Mn–N": 2.24}, "neighbours": {"Mn": "6 N at 2.24 Å [MnN₆ octahedron, angles 78 to 100°]", "Os": "6 C at 2.00 Å [OsC₆ octahedron, angles 85 to 95°]", "C": "1 N at 1.18 Å and 1 Os at 2.00 Å (N–C–Os 172°)", "N": "1 C at 1.18 Å and 2 Mn at 2.24 Å"}, "shortest_distances_of_other_pairs_Å": {"Mn–Mn": 3.49}, "lowest_mixture_of_other_formulas": [{"formula": "MnCN2", "space_group": "P6_3/mmc", "share_of_atoms": 0.533, "formation_energy_eV_per_atom": -0.31, "structure_is_from": "our own calculations"}, {"formula": "C", "share_of_atoms": 0.267}, {"formula": "N2", "space_group": "Pa-3", "share_of_atoms": 0.133, "formation_energy_eV_per_atom": -0.016, "structure_is_from": "the Materials Project"}, {"formula": "Os", "share_of_atoms": 0.067}], "energy_above_that_mixture_meV_per_atom": 130}, "structure": {"cell": {"a": 6.053, "c": 6.707}, "sites": [["Mn", "2c", "1/3", "2/3", 0], ["Os", "1b", 0, 0, 0.5], ["C", "6k", 0.2582, 0, 0.313], ["N", "6k", 0.3916, 0, 0.1856]], "relaxed_in": "r²SCAN", "before_relaxation": {"source": "a calculated one from the Open Quantum Materials Database", "space_group": "P-31m", "cell": {"a": 5.891, "c": 6.845}, "sites": [["Mn", "2c", "1/3", "2/3", 0], ["Os", "1b", 0, 0, 0.5], ["C", "6k", 0.2619, 0, 0.3147], ["N", "6k", 0.3932, 0, 0.1831]]}}, "notes_on_the_results": {"notes": ["Through its 6 N, Mn shares edges with 3 Mn. That count leaves out Os and C.", "The formation energy is relative to antiferromagnetic δ-Mn (lower in r²SCAN than its usual form), hcp Os, graphite and N₂ molecules.", "The MnCN₂ in the mixture lies 6 meV per atom below a measured form, which is in space group R-3m (COD 1100721).", "Without a U, the gap in r²SCAN of a compound with moments on an open d shell can be several times too narrow."]}, "run_times": {"relaxation_and_ground_state": ["r²SCAN single point, 6 runs (spin-polarised): from 11 s (15 atoms, 4×4×4 k-mesh) to 23 s (30 atoms, 32 k-points, light settings) on 4 vCPUs (AMD EPYC), summing to 1.7 min.", "r²SCAN single point, 5 runs (30 atoms, spin-polarised): from 8 s (32 k-points, light settings) to 12 s (96 k-points) on 16 vCPUs (AMD EPYC), summing to 51 s.", "r²SCAN relaxation (15 atoms, 4×4×4 k-mesh, spin-polarised, 5 steps): 7 s on 16 vCPUs (AMD EPYC).", "r²SCAN single point with band energies, 3 runs (30 atoms, spin-polarised): from 11 s (32 k-points, bands at 9 k-points) to 24 s (96 k-points, bands at 34 k-points) on 16 vCPUs (AMD EPYC), summing to 54 s.", "r²SCAN+SOC single point with band energies (30 atoms, 32 k-points, bands at 9 k-points): 24 s on 16 vCPUs (AMD EPYC).", "Together these used 43 vCPU-minutes."]}}